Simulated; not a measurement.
{"material": "amorphous La₀.₉B₀.₁O₁.₅ on GaN", "family": "amorphous insulators on GaN and silicon carbide", "design": {"channel": "GaN", "host": "La", "guest": "B", "share": 0.1, "nitrogen": 0}, "what": "one cell of amorphous La₀.₉B₀.₁O₁.₅", "formula": "La34B4O57", "method": "Quenched from the melt with the learned potential PET-MAD, which also gave the vibrations, and relaxed with its cell in r²SCAN (our DFT code). The gap with vibrations is from one snapshot, so its difference from the gap at rest is noisy. A gap is at Γ. It passes over one filled level for every 20 anions, and up to as many empty ones that are spread over fewer than ten atoms. The optical permittivity is from r²SCAN in VASP.", "check_against_measurements": {"summary": "Barriers for holes were compared with 18 photoemission values from three groups, mostly of simple oxides on GaN. A change of insulator within one group's values was 0.63 eV off, against 1.03 eV for predicting no change, but among the metal oxides alone it was hardly better than predicting no change. Barriers for electrons failed the same check (1.6 eV off, no better than no change), and oxynitrides, the interface's own dipole and the other properties are unchecked.", "properties": {"barrier for holes": {"bar": "missed, with an error in a change of 0.63 eV, where 0.5 was allowed and predicting no change gives 1.03", "least_change_taken_as_resolved": "0.65 eV"}}, "failed": {"barrier for electrons": "an error in a change of 1.63 eV, against a bar of 0.50 and 1.60 for predicting no change"}}, "known_limit": "Against 12 measured cases on GaN and SiC, ten of this method's conduction edges were within about 0.8 eV, as often high as low. MgO's was about 3 eV too low, and that of an oxide of Al and Ti 1.5 eV too high. So a change in the barrier for electrons between insulators was no better than predicting none.", "caveats": ["By our own rule, a cell is partly crystallised if its cations' strongest Bragg peak is over half a perfect crystal's. Glassy ones have 0.15 to 0.4 of it, and some lie between.", "The hybrid's gaps of these glasses can miss those of real films by about 2 eV either way. Silica's is 9.9 eV against a measured 8.9 (Afanas'ev and Stesmans, 2000), and MgO's barriers on GaN are 2.3 eV for holes and 0.1 for electrons, against a measured 1.2 and 2.8 (Supardan and colleagues, 2019)."], "quench_ps": 13.8, "partly_crystallised": false, "density_g_cm3": 5.633, "optical_permittivity_zz": 3.961, "gap_ev": {"r2scan": 3.518, "hse06": 4.494, "dielectric_dependent_pbe0": 5.251, "dielectric_dependent_pbe0_with_vibrations": 5.082}, "cations": {"B": {"anions_around": 3.0, "median_bond_angstrom": 1.375}, "La": {"anions_around": 6.294, "median_bond_angstrom": 2.453}}, "largest_force_left_ev_angstrom": 0.046, "structure_from_learned_potential": {"lattice_angstrom": [[11.86, 0.0, 0.0], [0.0, 11.86, 0.0], [0.0, 0.0, 11.86]], "sites_fractional": [["O", 0.7371, 0.2788, 0.0368], ["La", 0.5643, 0.7569, 0.5269], ["O", 0.1787, 0.0419, 0.425], ["O", 0.2582, 0.7123, 0.9477], ["La", 0.1289, 0.4688, 0.1815], ["O", 0.426, 0.9647, 0.4547], ["O", 0.8458, 0.9815, 0.5915], ["O", 0.9796, 0.2225, 0.5697], ["O", 0.1293, 0.9638, 0.1135], ["O", 0.0297, 0.9327, 0.7602], ["O", 0.6835, 0.0304, 0.1227], ["O", 0.9655, 0.1626, 0.1088], ["O", 0.9871, 0.6986, 0.7921], ["La", 0.619, 0.4289, 0.0851], ["La", 0.329, 0.5008, 0.8939], ["La", 0.3299, 0.121, 0.8141], ["O", 0.2442, 0.1699, 0.006], ["La", 0.0782, 0.6419, 0.4613], ["O", 0.9474, 0.4398, 0.8253], ["O", 0.9664, 0.7168, 0.3283], ["La", 0.6631, 0.0789, 0.5628], ["La", 0.8394, 0.2876, 0.7153], ["La", 0.8802, 0.5762, 0.6717], ["La", 0.3334, 0.1624, 0.509], ["O", 0.4639, 0.1457, 0.6476], ["La", 0.9971, 0.8221, 0.1677], ["O", 0.2356, 0.5345, 0.3496], ["O", 0.3021, 0.7872, 0.2231], ["O", 0.2819, 0.5743, 0.0882], ["O", 0.2384, 0.3509, 0.5476], ["La", 0.6169, 0.6083, 0.7897], ["B", 0.2149, 0.6575, 0.0384], ["O", 0.8789, 0.1587, 0.8635], ["La", 0.3053, 0.9074, 0.0609], ["O", 0.9315, 0.7237, 0.5573], ["O", 0.105, 0.6651, 0.0737], ["La", 0.8392, 0.8474, 0.4338], ["La", 0.0788, 0.096, 0.255], ["O", 0.9301, 0.2057, 0.3776], ["O", 0.7231, 0.3764, 0.2547], ["O", 0.197, 0.368, 0.0094], ["O", 0.5197, 0.4792, 0.9129], ["La", 0.1638, 0.7804, 0.7646], ["La", 0.9296, 0.6195, 0.9611], ["O", 0.6576, 0.1417, 0.3641], ["O", 0.76, 0.6868, 0.8978], ["La", 0.8403, 0.8548, 0.7609], ["La", 0.721, 0.8385, 0.0424], ["La", 0.3509, 0.525, 0.5596], ["O", 0.3991, 0.0412, 0.1577], ["O", 0.9135, 0.8825, 0.9888], ["La", 0.3927, 0.616, 0.2541], ["O", 0.4885, 0.3897, 0.5432], ["B", 0.8934, 0.2201, 0.4863], ["La", 0.5768, 0.3271, 0.3785], ["O", 0.9288, 0.9641, 0.2908], ["La", 0.0377, 0.0338, 0.9346], ["O", 0.1756, 0.28, 0.2574], ["La", 0.543, 0.0003, 0.2886], ["La", 0.1391, 0.3673, 0.7175], ["O", 0.8411, 0.6981, 0.1274], ["O", 0.239, 0.9496, 0.8772], ["La", 0.5287, 0.3175, 0.7375], ["O", 0.655, 0.9152, 0.4575], ["La", 0.2804, 0.8643, 0.4097], ["La", 0.3544, 0.2344, 0.1679], ["B", 0.6343, 0.7034, 0.2609], ["La", 0.9302, 0.311, 0.9866], ["La", 0.7892, 0.1722, 0.2159], ["O", 0.2006, 0.1311, 0.6634], ["O", 0.9406, 0.4739, 0.1024], ["O", 0.7145, 0.7207, 0.6522], ["O", 0.4736, 0.3942, 0.2012], ["La", 0.6745, 0.1155, 0.9256], ["O", 0.6114, 0.6061, 0.199], ["O", 0.2287, 0.5503, 0.7296], ["La", 0.0888, 0.3448, 0.4312], ["O", 0.1725, 0.8092, 0.567], ["O", 0.6941, 0.6918, 0.3618], ["O", 0.3266, 0.336, 0.7889], ["O", 0.4691, 0.6407, 0.6694], ["B", 0.1842, 0.2601, 0.9669], ["O", 0.6796, 0.1906, 0.7326], ["O", 0.4077, 0.686, 0.4343], ["O", 0.7868, 0.2439, 0.521], ["O", 0.1068, 0.2389, 0.8827], ["La", 0.8368, 0.5533, 0.264], ["O", 0.7112, 0.4484, 0.7188], ["O", 0.595, 0.8049, 0.2225], ["La", 0.0574, 0.0238, 0.5907], ["O", 0.0217, 0.4808, 0.5752], ["O", 0.0026, 0.4858, 0.3348], ["O", 0.6918, 0.9261, 0.8687], ["O", 0.4341, 0.1986, 0.3409], ["O", 0.4979, 0.1924, 0.9004]]}, "structure_after_r2scan": {"lattice_angstrom": [[12.102, 0.244, 0.297], [0.244, 11.62, -0.044], [0.297, -0.044, 11.914]], "sites_fractional": [["O", 0.7387, 0.2828, 0.0319], ["La", 0.5539, 0.7688, 0.5218], ["O", 0.177, 0.0441, 0.4255], ["O", 0.2534, 0.7122, 0.9502], ["La", 0.1229, 0.4673, 0.1788], ["O", 0.4245, 0.9528, 0.4559], ["O", 0.8473, 0.9864, 0.5943], ["O", 0.9818, 0.2264, 0.5626], ["O", 0.1217, 0.9552, 0.1132], ["O", 0.0312, 0.9298, 0.7569], ["O", 0.6846, 0.0352, 0.1269], ["O", 0.966, 0.1601, 0.1079], ["O", 0.9903, 0.6946, 0.7937], ["La", 0.6217, 0.4391, 0.078], ["La", 0.3304, 0.497, 0.8984], ["La", 0.3336, 0.116, 0.8139], ["O", 0.2451, 0.1557, 0.0147], ["La", 0.077, 0.6439, 0.4556], ["O", 0.9526, 0.431, 0.8201], ["O", 0.958, 0.7161, 0.3295], ["La", 0.6692, 0.0894, 0.561], ["La", 0.8397, 0.2853, 0.715], ["La", 0.8887, 0.5753, 0.6774], ["La", 0.3376, 0.1564, 0.5123], ["O", 0.4695, 0.1426, 0.6457], ["La", 0.9833, 0.8256, 0.1697], ["O", 0.2296, 0.5308, 0.3483], ["O", 0.2983, 0.7829, 0.2186], ["O", 0.2757, 0.5718, 0.0888], ["O", 0.2479, 0.3511, 0.5481], ["La", 0.618, 0.6187, 0.7798], ["B", 0.2088, 0.657, 0.0406], ["O", 0.887, 0.1538, 0.8588], ["La", 0.2994, 0.9086, 0.0594], ["O", 0.9332, 0.731, 0.5664], ["O", 0.099, 0.6638, 0.075], ["La", 0.8344, 0.8451, 0.4422], ["La", 0.0783, 0.0983, 0.2533], ["O", 0.9371, 0.2172, 0.371], ["O", 0.7185, 0.3788, 0.251], ["O", 0.204, 0.3603, 0.0132], ["O", 0.5187, 0.4806, 0.9022], ["La", 0.1664, 0.7704, 0.7621], ["La", 0.9287, 0.6232, 0.9638], ["O", 0.653, 0.1537, 0.3647], ["O", 0.7574, 0.6775, 0.8984], ["La", 0.8429, 0.8594, 0.7579], ["La", 0.7185, 0.8375, 0.0453], ["La", 0.351, 0.5355, 0.565], ["O", 0.3949, 0.0329, 0.1657], ["O", 0.9108, 0.8739, 0.9871], ["La", 0.3862, 0.6059, 0.2493], ["O", 0.4946, 0.398, 0.5486], ["B", 0.8993, 0.2273, 0.4805], ["La", 0.5648, 0.337, 0.3701], ["O", 0.9244, 0.9712, 0.2981], ["La", 0.0386, 0.0262, 0.9326], ["O", 0.178, 0.2774, 0.2524], ["La", 0.5439, 0.0068, 0.2905], ["La", 0.1461, 0.3647, 0.721], ["O", 0.8333, 0.6969, 0.1327], ["O", 0.2396, 0.9456, 0.8718], ["La", 0.528, 0.3195, 0.7363], ["O", 0.6545, 0.9254, 0.4581], ["La", 0.2818, 0.861, 0.4028], ["La", 0.3578, 0.231, 0.1624], ["B", 0.6289, 0.7038, 0.2639], ["La", 0.9304, 0.3076, 0.9834], ["La", 0.7914, 0.1733, 0.2194], ["O", 0.2012, 0.1333, 0.6657], ["O", 0.9417, 0.4706, 0.1021], ["O", 0.7076, 0.7357, 0.646], ["O", 0.4728, 0.397, 0.189], ["La", 0.6715, 0.1198, 0.9292], ["O", 0.6019, 0.6088, 0.2006], ["O", 0.2313, 0.5527, 0.7393], ["La", 0.1024, 0.3458, 0.433], ["O", 0.1819, 0.7907, 0.5613], ["O", 0.6856, 0.6868, 0.3622], ["O", 0.3282, 0.3307, 0.7899], ["O", 0.4672, 0.6517, 0.6677], ["B", 0.188, 0.2501, 0.975], ["O", 0.6805, 0.1937, 0.7378], ["O", 0.4106, 0.6803, 0.4274], ["O", 0.793, 0.2474, 0.5195], ["O", 0.1158, 0.2314, 0.8915], ["La", 0.8348, 0.5477, 0.2674], ["O", 0.7208, 0.4551, 0.7169], ["O", 0.5976, 0.8111, 0.2274], ["La", 0.0595, 0.028, 0.593], ["O", 0.0363, 0.4857, 0.5782], ["O", 0.9989, 0.4803, 0.3385], ["O", 0.6912, 0.9277, 0.8749], ["O", 0.4306, 0.2017, 0.3389], ["O", 0.4923, 0.1854, 0.9044]]}, "run_times": ["r²SCAN and HSE06 on the channel's crystal in our DFT code (4 atoms): 11 s on 16 vCPUs (Intel Xeon).", "melt, quench and vibrations of the glass with PET-MAD, 6 runs (95 atoms): 831 to 1,087 s each on 4 vCPUs (Intel Xeon).", "r²SCAN relaxation of the glass in our DFT code, 6 runs (95 atoms): 222 to 723 s each on 16 vCPUs (AMD EPYC, Intel Xeon).", "levels of the glass in our DFT code, once with HSE06 and twice with dielectric-dependent PBE0, 6 runs (95 atoms): 248 to 465 s each on 16 vCPUs (AMD EPYC, Intel Xeon).", "melt and quench of the insulator on the channel with PET-MAD, 10 runs (277 atoms): 621 to 2,368 s each on 16 vCPUs (AMD EPYC, Intel Xeon).", "r²SCAN relaxation of the stack in our DFT code, 10 runs (367 atoms): 546 to 1,194 s each on 16 vCPUs (AMD EPYC, Intel Xeon)."]}